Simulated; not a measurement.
{"formula": "Li2Te", "space_group": "Fm-3m", "property": "relaxed structure and ground state", "method": {"name": "RPBE", "program": "dft", "in_general": "The crystal is relaxed with density functional theory in a plane-wave PAW code, using RPBE, a GGA functional, with spin. DFT starts from a learned potential's guess (PET-MAD or PET-OMat) where that lies near the starting structure, and from the starting structure too where the guess goes far. A few collinear magnetic orders are tried wherever a moment survives, and the relaxation keeps the starting symmetry unless such an order lowers it. All this is at 0 K, for perfectly ordered crystals, without zero-point energy, spin–orbit coupling, a Hubbard U or long-range dispersion forces.", "caveats": ["Spin–orbit coupling, which is left out, may narrow this gap. In our tests on 257 tellurides, pooled over methods from PBE and r²SCAN to hybrids and G₀W₀, it took 0.2 eV off the gap in the median, and up to 0.6."]}, "values": {"volume_Å3_per_atom": 24.01, "density_g_per_cm3": 3.26, "formation_energy_eV_per_atom": -1.033, "band_gap_eV": 2.69, "least_direct_gap_eV": 3.15, "magnetic_order": "none"}, "structure": {"cell": {"a": 6.605}, "sites": [["Li", "8c", 0.25, 0.25, 0.25], ["Te", "4a", 0, 0, 0]], "relaxed_in": "RPBE", "starting_structure": "a measured one from the Crystallography Open Database", "before_relaxation": {"space_group": "Fm-3m", "cell": {"a": 6.504}, "sites": [["Li", "8c", 0.25, 0.25, 0.25], ["Te", "4a", 0, 0, 0]]}}, "measured": ["Measured at an unlisted temperature: a = 6.504 Å (Zintl et al., Zeitschrift für Elektrochemie und angewandte physikalische Chemie 40, 588, 1934; COD 1010875). Cells that old were often given in kX units, and so may be 0.2% too short. The relaxed volume is 4.7% larger."], "notes_on_the_results": {"notes": ["Relaxed Li₂Te: space group Fm-3m, 3 atoms in the primitive cell, 24.01 Å³ per atom, 3.26 g/cm³", "Neighbours: Li has 4 Te at 2.86 Å [LiTe₄ tetrahedron]. Te has 8 Li at 2.86 Å [TeLi₈ cube]. The shortest Li–Li distance is 3.30 Å.", "Formation energy: −1.033 eV per atom, from bcc Li (space group Im-3m) and trigonal Te (space group P3_121).", "Magnetism: no moments survive from a start with parallel spins.", "Band gap (RPBE): 2.69 eV, indirect, from Γ to X. The least direct gap is 3.15 eV, at Γ. Spin–orbit coupling, which is left out, may narrow this gap. In our tests on 257 tellurides, pooled over methods from PBE and r²SCAN to hybrids and G₀W₀, it took 0.2 eV off the gap in the median, and up to 0.6."]}, "run_times": {"this_calculation": ["RPBE single point, 2 runs (3 atoms): 4 s (5×5×5 k-mesh, spin-polarised) and 4 s (8×8×8 k-mesh) on 4 vCPUs.", "RPBE relaxation (3 atoms, 5×5×5 k-mesh, 6 steps): 6 s on 4 vCPUs (Intel Xeon).", "RPBE single point with band energies, 3 runs (3 atoms, 5×5×5 k-mesh): from 4 s (bands at 47 k-points) to 4 s (bands at 6 k-points) on 4 vCPUs (AMD EPYC), summing to 12 s.", "Together these used 1.7 vCPU-minutes."]}}